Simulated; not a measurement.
{"formula": "Ba2AuSn", "space_group": "P2_1/m", "property": "orbital make-up of the electronic states", "method": {"name": "r²SCAN, with Löwdin's projections of the states", "program": "our DFT code", "known_error": "In our tests on 61 crystals, our DFT code and VASP agreed within 0.05 eV on a centre and 1 point on a share nine times in ten, but another choice of orbitals often changes a share by 10 to 60% of itself, and typically moves a centre by 0.1 eV, or by 0.3 for an early metal's d and 0.7 for a metal's p."}, "notes": ["Our DFT code projects the states on free atoms' orbitals, made orthogonal by Löwdin's method, and our own script averages over energy, so counts and shares are approximate.", "A shell's centre is the mean energy of the middle 80% of its filled states, over all its element's atoms, and its marks are the means around their 10% and 90% points. Its count includes its share of the bonds, so a formally empty shell has one too.", "Energies are from the Fermi level, and states are counted down to −12 eV, or −17 for Ba 5p, Sn 5s and Sn 5p. A shell may have gaps between its marks, so its centre is a mean and needn't be a level. Weight in a distant band can pull a mark far out, and the centre too.", "Densities of states are of both spins, and are converged to about 5%, except beside narrow peaks and in dips. Those at the Fermi level are averaged over about 0.1 eV, so beside a steep edge they take in its tail.", "The rest of the states lies in shells that aren't named, such as most elements' outer s, or in no orbital, as between the atoms. Most metals' empty p shells aren't projected on, so their neighbours' counts and shares take in part of that weight.", "The empty d shell of Ba is projected on for the shares, and not for the counts.", "The d shell of Ba is wide enough to take in part of the neighbours' states, so its weight at the Fermi level can be too high.", "These states are calculated without spin–orbit coupling, which would split Au 5d, Ba 5p and Sn 5p."], "structure": {"cell": {"a": 6.647, "b": 4.956, "c": 9.576, "beta": 109.25}, "sites": [["Ba", "2e", 0.1989, 0.25, 0.4235], ["Ba", "2e", 0.7205, 0.25, 0.9369], ["Au", "2e", 0.176, 0.25, 0.7811], ["Sn", "2e", 0.6378, 0.25, 0.2829]], "relaxed_in": "r²SCAN", "starting_structure": "a calculated one from the Alexandria database"}, "values": {"filled_shells": {"Ba 5p": {"electrons_per_atom": 6.0, "centre_eV": -14.15, "lower_mark_eV": -14.4, "upper_mark_eV": -14.0}, "Au 5d": {"electrons_per_atom": 9.8, "centre_eV": -4.36, "lower_mark_eV": -4.6, "upper_mark_eV": -4.0}, "Sn 5s": {"electrons_per_atom": 1.7, "centre_eV": -6.88, "lower_mark_eV": -7.6, "upper_mark_eV": -3.4}, "Sn 5p": {"electrons_per_atom": 4.0, "centre_eV": -1.4, "lower_mark_eV": -4.7, "upper_mark_eV": -0.3}}, "states_at_the_fermi_level_per_eV_per_atom": 0.6, "mean_states_per_eV_per_atom_in_ranges_from_the_fermi_level": {"−1.5 to 0 eV": 0.72, "−0.3 to 0 eV": 0.62, "0 to 0.3 eV": 0.69, "0 to 1.5 eV": 0.83}, "shares_at_the_fermi_level_percent": {"Ba 5d": 48, "Sn 5p": 30, "Au 5d": 3, "Sn 5s": 1, "the rest": 18}, "states_at_the_fermi_level_per_eV_per_atom_of_its_element": {"Ba 5d": 0.58, "Au 5d": 0.066, "Sn 5s": 0.025, "Sn 5p": 0.72}}, "ground_state": {"method": "r²SCAN", "program": "our DFT code", "energy_above_hull_meV_per_atom": 73, "magnetic_order": "none"}, "notes_on_the_results": {"notes": ["Within 1.5 eV of the Fermi level the density of states, per eV and atom and averaged over about 0.1 eV, is highest (1.29) at +1.25 eV. Within 1.5 eV of the Fermi level it is lowest (0.24) at +0.45 eV."]}, "run_times": {"this_property": ["Our DFT code, r²SCAN single point with density of states, 2 runs (8 atoms, 168 k-points, 1,144-point k-mesh for the density of states): 65 to 69 s each on 16 vCPUs (Intel Xeon).", "Of these, the runs added for the analysis of the shells (methods run: r²SCAN) used 18 vCPU-minutes.", "Of these, the runs added for the analysis of the Fermi level (methods run: r²SCAN) used 17 vCPU-minutes.", "A calculation may also rest on runs that weren't added for it."]}}